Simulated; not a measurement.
{"formula": "Ag3V4O12", "space_group": "P1", "property": "band gap and magnetic moments under pressure", "method": {"name": "r²SCAN, from cells of slightly less and more volume with the shape and atoms relaxed, at 0 K", "program": "dft", "known_error": "In our tests of r²SCAN on nine mostly stiff crystals without moments, the gap's dE/d ln V was on average 1.0 eV from the measured one and its dE/dP 7 meV per GPa, though a soft crystal's error per GPa can be many times that, and those tests say nothing of a magnet's slopes."}, "notes": ["The remaining notes are on the crystal's structure and ground state.", "r²SCAN can choose the wrong magnetic order, or give one to a crystal that really has none."], "caution": "The crystal's structure or ground state is in some doubt; see the notes after the results.", "values": {"gap_slope_with_pressure_meV_per_GPa": -22.9, "gap_slope_with_log_volume_eV": 1.31, "least_direct_gap_slope_with_log_volume_eV": 1.44, "log_moment_slope_with_log_volume": 0.15, "hydrostatic_bulk_modulus_GPa": 57.5}, "structure": {"cell": {"a": 7.08, "b": 8.68, "c": 8.803, "alpha": 75.32, "beta": 81.4, "gamma": 68.64}, "sites": [["Ag", "1a", 0, 0, 0], ["Ag", "1a", -0.0078, 0.1626, 0.577], ["Ag", "1a", 0.3493, 0.2534, 0.1805], ["Ag", "1a", 0.4299, 0.6233, 0.0862], ["Ag", "1a", 0.5087, 0.9981, 0.9796], ["Ag", "1a", 0.923, 0.6231, 0.0894], ["V", "1a", 0.109, 0.5496, 0.4524], ["V", "1a", 0.126, 0.3588, 0.8313], ["V", "1a", 0.2312, 0.8904, 0.3429], ["V", "1a", 0.2482, 0.6936, 0.7204], ["V", "1a", 0.6096, 0.5536, 0.448], ["V", "1a", 0.6242, 0.3591, 0.829], ["V", "1a", 0.7264, 0.8952, 0.3476], ["V", "1a", 0.7481, 0.6953, 0.719], ["O", "1a", 0.0328, 0.6251, 0.6992], ["O", "1a", 0.0863, 0.3896, 0.019], ["O", "1a", 0.157, 0.0966, 0.3213], ["O", "1a", 0.1801, 0.8869, 0.6063], ["O", "1a", 0.2015, 0.7246, 0.9041], ["O", "1a", 0.1545, 0.5222, 0.2663], ["O", "1a", 0.1658, 0.3569, 0.5638], ["O", "1a", 0.2073, 0.1484, 0.8602], ["O", "1a", 0.2801, 0.867, 0.1475], ["O", "1a", 0.3248, 0.6182, 0.473], ["O", "1a", 0.3602, 0.4138, 0.7783], ["O", "1a", 0.501, 0.8234, 0.3858], ["O", "1a", 0.5306, 0.6264, 0.7022], ["O", "1a", 0.5628, 0.3861, 0.017], ["O", "1a", 0.6224, 0.099, 0.3152], ["O", "1a", 0.6867, 0.8821, 0.5992], ["O", "1a", 0.7018, 0.7327, 0.9021], ["O", "1a", 0.6548, 0.524, 0.2658], ["O", "1a", 0.6846, 0.3611, 0.566], ["O", "1a", 0.7265, 0.1485, 0.8553], ["O", "1a", 0.7798, 0.8649, 0.151], ["O", "1a", 0.8281, 0.6184, 0.4718], ["O", "1a", 0.8564, 0.4209, 0.79], ["O", "1a", 0.9979, 0.8361, 0.3825]], "relaxed_in": "r²SCAN", "starting_structure": "a calculated one from the Materials Project"}, "ground_state": {"method": "r²SCAN", "program": "dft", "energy_above_hull_meV_per_atom": 31, "band_gap_eV": 0.1, "magnetic_order": "ferrimagnetic"}, "notes_on_the_results": {"notes": ["With 1% less and more volume (steps of 0.01 in ln V), and the shape and atoms relaxed, in the same magnetic order, the pressure changes by +0.58 and −0.57 GPa, which is a bulk modulus of 57.5 GPa. Each 1% of volume changes a by 0.04%, b by 0.82% and c by 0.31%, and the angles too.", "The r²SCAN gap changes by −14 meV when squeezed and by +13 meV when stretched, so dE/d ln V is 1.31 eV and dE/dP is −22.9 meV per GPa.", "The least direct gap changes by −13 meV when squeezed and by +16 meV when stretched, so its dE/d ln V is 1.44 eV and its dE/dP is −25.0 meV per GPa.", "The integral of the spin density's size, which is 0.05 μB per atom, changes by −0.10% when squeezed and by +0.20% when stretched, so d ln m/d ln V is 0.15.", "The remaining notes are on the crystal's structure and ground state.", "Its opposed Ag moments are equal, as in an antiferromagnet, and it counts as ferrimagnetic only because no symmetry relates their sites.", "Without a U, the gap in r²SCAN of a compound with moments on an open d shell can be several times too narrow."]}, "run_times": {"this_property": ["r²SCAN relaxation in a fixed cell, 11 runs (38 atoms, 96 k-points, spin-polarised): from 2.1 min (2 steps) to 12 min (6 steps) on 16 vCPUs, summing to 58 min.", "r²SCAN single point with band energies, 3 runs (38 atoms, 96 k-points, spin-polarised): from 2.6 min (bands at 177 k-points) to 8.9 min (bands at 276 k-points) on 16 vCPUs, summing to 18 min.", "Together these used 20 vCPU-hours."]}}